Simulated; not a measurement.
{"formula": "AgCl", "space_group": "Fm-3m", "property": "the gap's shift by zero-point motion and by warming, and its slope", "method": {"name": "the gap with temperature, starting from the crystal as relaxed in r²SCAN", "program": "VASP 6.6.1; our DFT code; the learned potential PET-OMAD; the learned potential PET-MAD", "settings": {"functional": "r2SCAN"}, "run_in": "r²SCAN", "by_quantity": ["band gap: r²SCAN's gap plus its shift to 300 K, by r²SCAN's harmonic phonons, and in part a learned potential's expansion of a structure that it relaxed and DFT didn't", "slope of the gap with temperature, zero-point shift of the gap: r²SCAN's harmonic phonons, and in part a learned potential's expansion of a structure that it relaxed and DFT didn't"], "in_general": "Second-order perturbation theory (Allen, Heine and Cardona, non-adiabatic) shifts the ground state's band edges by PBEsol's or r²SCAN's harmonic phonons, corrected for long polar waves. Thermal expansion comes from a learned potential, which relaxes the crystal itself, and its effect from the ground state's method. Anharmonicity, spin–orbit coupling and excitons are omitted. PBE's zero-point shifts mostly lie within 25% of measured ones (Miglio and others, 2020), and slopes are usually too gentle. A run that names no functional takes r²SCAN where the tool allows that for the crystal, and otherwise PBEsol. In our tests on 15 crystals, r²SCAN's zero-point shifts were 40% over measured ones at the median. PBEsol's shifts are ABINIT's or Quantum ESPRESSO 7.5's, with our own pseudopotentials. r²SCAN's are VASP's, from displaced supercells. Our scripts join the sums and work out α, the expansion, supercells' force constants and, outside ABINIT, the longest waves."}, "caution": "Some of these results are doubtful; see the notes after them.", "values": {"zero-point_shift_of_the_gap_with_r²SCAN's_phonons_in_meV": -128, "shift_of_the_gap_at_300_K_from_the_static_crystal's_with_r²SCAN's_phonons_in_meV": -298, "change_of_the_gap_with_temperature_near_300_K_with_r²SCAN's_phonons_in_meV/K": -0.759, "change_of_the_gap_with_temperature_near_300_K_at_a_fixed_lattice_with_r²SCAN's_phonons_in_meV/K": -0.771, "zero-point_shift_of_the_gap_at_a_fixed_lattice_with_r²SCAN's_phonons_in_meV": -128, "shift_of_the_gap_at_300_K_at_a_fixed_lattice_with_r²SCAN's_phonons_in_meV": -300, "band_gap_at_300_K_with_r²SCAN's_phonons_in_eV": 1.18, "Fröhlich_coupling_α_of_the_more_strongly_coupled_carrier_with_r²SCAN's_phonons": 3.1}, "structure": {"cell": {"a": 5.545}, "sites": [["Ag", "4a", 0, 0, 0], ["Cl", "4b", 0.5, 0.5, 0.5]], "relaxed_in": "r²SCAN", "starting_structure": "a measured one from the Crystallography Open Database"}, "notes_on_the_results": {"notes": ["The gap with temperature, by the non-adiabatic theory of Allen, Heine and Cardona in VASP, with r²SCAN's electrons and harmonic phonons in the ground state's own cell. Between the ground state's band edges this calculation has a gap of 1.41 eV.", "At a fixed lattice, zero-point motion moves the valence edge (at L) by +77 meV and the conduction edge (at Γ) by −51, and so the gap by −128. At 300 K these are +149, −152 and −300 meV.", "For comparison, the long-range field of polar phonons alone would bind a hole by 70 meV (α = 3.1, with ⟨√m⟩² = 0.99 electron masses), and an electron by 38 meV (α = 1.7, with ⟨√m⟩² = 0.29 electron masses). That is Fröhlich's αħω, with ε∞ = 4.5, ε₀ = 10.7 and a mean polar phonon of 22 meV. The Born charges and ε∞ are by perturbation theory in our DFT code, with r²SCAN.", "The phonons' mean energy is 12 meV. The atoms' root mean square displacements along one axis at 0 and 300 K are, in pm: Cl 6.9 and 19.9; Ag 5.6 and 20.1.", "The thermal expansion is by the quasi-harmonic approximation to first order, in the learned potential PET-OMAD, on a structure that the potential relaxed and DFT didn't. Put on the ground state's own cell, it changes the volume by +0.65% at 0 K and +2.28% at 300 K. In r²SCAN that moves the gap by 0 and +2 meV, with a slope of +0.012 meV/K near 300 K. Such potentials' expansions are typically 10 to 20% off measurement. A check by a second learned potential gave no usable result.", "In all, the gap lies −128 meV from the static crystal's at 0 K, and −298 meV at 300 K. Near 300 K it changes by −0.759 meV/K: −0.771 by vibrations and +0.012 by expansion. With r²SCAN's static gap of 1.48 eV, that leaves 1.18 eV at 300 K.", "The phonons were calculated in one supercell, of 54 atoms and with one wave vector for its electrons, and interpolated to a mesh of 32×32×32, with a correction for longer polar waves. Halving that mesh moves the shifts at 0 and 300 K by 19 and 8 meV, and the slope by 0.13 meV/K, so they are rough. The sum's broadening, of 20 meV, makes the polar phonons' part of the slope a tenth or two too steep. A few long sound waves come out imaginary or next to zero from the interpolation, and the imaginary ones are left out. Cl and Ag move so far that anharmonicity, which is left out, probably matters at 300 K."], "on_the_method": {"caveats": ["The phonons were calculated in one supercell, of 54 atoms and with one wave vector for its electrons, and interpolated to a mesh of 32×32×32, with a correction for longer polar waves. Halving that mesh moves the shifts at 0 and 300 K by 19 and 8 meV, and the slope by 0.13 meV/K, so they are rough.", "A few long sound waves come out imaginary or next to zero from the interpolation, and the imaginary ones are left out. Cl and Ag move so far that anharmonicity, which is left out, probably matters at 300 K.", "Its expansion is a learned potential's. Such potentials' expansions are typically 10 to 20% off measurement."]}}, "run_times": {"this_calculation": ["Our DFT code, r²SCAN single point, 5 runs (2 atoms): from 1 s to 7 s (both of those: 1,024 k-points) on 4 vCPUs (Intel Xeon), summing to 20 s.", "Our DFT code, r²SCAN DFPT permittivity and Born charges with their ground state (2 atoms, 6×6×6 k-mesh, 6×6×6 k-mesh for the field's response in a reduced basis): 11 s on 4 vCPUs (AMD EPYC 9R45).", "The learned potential PET-OMAD, relaxation, and quasi-harmonic phonons in supercells (2-atom unit cell): 24 s on 4 vCPUs (AMD EPYC).", "Our DFT code, r²SCAN single point with band energies, 4 runs (2 atoms, 6×6×6 k-mesh, bands at 33 k-points): 1 to 5 s each on 4 vCPUs (Intel Xeon), summing to 10 s.", "The learned potential PET-MAD, relaxation, and quasi-harmonic phonons in supercells (2-atom unit cell): 42 s on 4 vCPUs (AMD EPYC)."]}}